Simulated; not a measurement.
{"formula": "MnCr2Se4", "space_group": "C2/m", "property": "quasiparticle band gap", "method": {"name": "G₀W₀ from r²SCAN, without phonons or spin–orbit coupling, but for the values that name the coupling", "program": "VASP 6.6.1", "known_error": "In our tests on 16 magnetic insulators of 3d metals, G₀W₀ from r²SCAN missed the measured gap, mostly an optical one, by 0.35 eV on average and by 1.1 at worst, and was usually too narrow."}, "notes": ["Whether the gap is direct is judged in the zone of the magnetic cell, which is twice as large as the crystal's primitive cell and folds its bands.", "VASP gives the quasiparticle levels, in the ground state's magnetic order, and our own scripts extrapolate them in k-points and basis and interpolate them between k-points.", "The remaining notes are on the crystal's structure and ground state.", "A real form can lie above another if it is made at high pressure or temperature. DFT can also misrank two forms, as r²SCAN puts rutile above anatase, and hcp Co above bcc.", "r²SCAN can choose the wrong magnetic order, or give one to a crystal that really has none."], "caution": "Some of these results are doubtful; see the notes after them.", "structure": {"cell": {"a": 13.728, "b": 3.69, "c": 6.399, "beta": 117.77}, "sites": [["Mn", "2a", 0, 0, 0], ["Cr", "4i", 0.2565, 0, 0.2681], ["Se", "4i", 0.132, 0, 0.461], ["Se", "4i", 0.3635, 0, 0.0272]], "relaxed_in": "r²SCAN", "starting_structure": "a calculated one from the Materials Project"}, "values": {"band_gap_eV": 1.4, "gap_type": "indirect, but nearly direct", "least_direct_gap_eV": 1.45, "numerical_error_eV": 0.18, "band_gap_with_spin_orbit_eV": 1.35, "band_gap_in_r²SCAN_eV": 0.8, "quasiparticle_weight_at_valence_top": 0.73, "quasiparticle_weight_at_conduction_bottom": 0.69}, "ground_state": {"method": "r²SCAN", "program": "our DFT code", "energy_above_hull_meV_per_atom": 27, "band_gap_eV": 0.78, "magnetic_order": "antiferromagnetic"}, "notes_on_the_results": {"notes": ["Other k-points, in another valley or along a flat band, lie so near an edge in energy that whether the gap is direct is too close to tell.", "By their charge within the atoms' spheres, the states at the top are 52% Se p and 12% Mn d, and those at the bottom 57% Cr d and 10% Se p. In these runs r²SCAN's own gap is 0.80 eV. The electrons' permittivity ε∞, in the RPA on r²SCAN's orbitals, is 11.0 on the finest mesh. The quasiparticles' weights Z are 0.73 at the top and 0.69 at the bottom.", "Convergence: meshes of 4 and 16 k-points, with the screening and the empty bands cut off at 100 eV, put the two edge states 1.56 eV apart. Extrapolating the mesh changes that by 0.00 eV, and extrapolating the basis by −0.16 eV. These steps are numerical, and only their sum is G₀W₀'s gap. The basis's effect was found on a coarse mesh, in the chemical cell with parallel spins, with cutoffs of up to 380 eV, and carried to these states by a fit on their orbitals. The gap's numerical error is about ±0.18 eV, mostly from the basis.", "With spin–orbit coupling and the spins along c, the gap is 1.35 eV. The shifts are those of like states in self-consistent r²SCAN+U, at the edges' k-points and others near them in energy. That run has a U of 4 eV, starts from the collinear filling of the d orbitals, and tries no other.", "The remaining notes are on the crystal's structure and ground state.", "The crystal lies 27 meV per atom above another structure of this formula, one built by analogy with a form of MnCr₂S₄, in space group Fd-3m.", "A non-collinear magnetic order, of which none was calculated, is likely to be lower.", "In its magnetic order, a distortion shifts atoms by up to 0.03 Å, which is averaged out in the structure that is given."]}, "run_times": {"this_property": ["Our DFT code, r²SCAN single point with band energies (14 atoms, 180 k-points, bands at 3 k-points, spin-polarised): 24 s on 16 vCPUs (AMD EPYC)."]}}